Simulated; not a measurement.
{"formula": "Y2MnPdC", "space_group": "P4/mmm", "property": "plasma frequency and Fermi velocity", "method": {"name": "r²SCAN", "program": "The DFT code and BoltzTraP2 26.3.1", "known_error": "In our tests on 28 metals, its plasma frequencies missed the measured ones by 13% in the median and were mostly too high, most of all in the magnets Fe and FeSn, at 1.7 and 2.6 times the measured."}, "notes": ["BoltzTraP2 interpolated the bands from 126 irreducible k-points. The sums over the Fermi surface are at 300 K, without spin–orbit coupling. The plasma frequency is Drude's, unscreened. All electrons are taken to have one mean free path λ, which isn't calculated. Correlations that make electrons heavier are left out.", "These are the figures of the magnetic order that is given, and can change much with that order.", "The remaining notes are on the crystal's structure and ground state.", "r²SCAN can give a metal moments that are too large, or that the real one lacks, and can choose the wrong order."], "structure": {"cell": {"a": 4.923, "c": 3.861}, "sites": [["Y", "2e", 0, 0.5, 0.5], ["Mn", "1a", 0, 0, 0], ["Pd", "1c", 0.5, 0.5, 0], ["C", "1b", 0, 0, 0.5]], "relaxed_in": "r²SCAN", "starting_structure": "a calculated one from the Alexandria database"}, "values": {"plasma_frequency_eV": 3.15, "rms_fermi_velocity_1e5_m_per_s": 3.79, "resistivity_times_mean_free_path_1e-16_ohm_m2": 20.2, "lowest_plasma_frequency_eV": 2.66, "highest_plasma_frequency_eV": 3.96, "resistivity_times_mean_free_path_along_best_axis_1e-16_ohm_m2": 13.9, "resistivity_times_mean_free_path_along_worst_axis_1e-16_ohm_m2": 26.1}, "ground_state": {"method": "r²SCAN", "program": "dft", "energy_above_hull_meV_per_atom": 24, "magnetic_order": "antiferromagnetic"}, "notes_on_the_results": {"notes": ["The plasma frequency is 2.66 eV in the ab plane and 3.96 along c, with a root mean square of 3.15. On their own k-mesh, these sums have 0.50 states per eV and atom at the Fermi level.", "The resistivity times λ is 26.1 × 10⁻¹⁶ Ω m² in the ab plane and 13.9 along c, with a harmonic mean of 20.2."]}, "run_times": {"this_property": ["r²SCAN single point with band energies, 3 runs (10 atoms, 490 k-points, spin-polarised): from 17 s (bands at 50 k-points) to 30 s (bands at 320 k-points) on 16 vCPUs (AMD EPYC), summing to 68 s.", "BoltzTraP2, band interpolation and Boltzmann transport, 2 runs (10 atoms): 3 s (8 bands, 50 irreducible k-points) and 4 s (10 bands, 126 irreducible k-points) on 4 vCPUs (AMD EPYC).", "Together these used 19 vCPU-minutes."]}}